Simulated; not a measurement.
{"material": "amorphous SnO₂", "defect": "Al in place of Sn", "method": "These results are calculated by density functional theory, in the hybrid HSE06 unless a key names another functional. The film is modelled by 6 periodic cells, with no surface, which were chosen from 8 for a low energy and a wide gap. First the learned potential PET-MAD-S 1.6 quenched them from the melt at about 60 K/ps, with springs to keep hot anions from pairing. r²SCAN then aged each by keeping whichever of over 100 local disturbances lowered it, and r²SCAN+rVV10 relaxed it to zero stress. Plain r²SCAN then relaxed its atoms once more. Each site is a random Sn atom of a cell. The film only relaxes about the defect, and isn't melted or annealed with it, so an impurity that was there during growth may be bonded otherwise. Our plane-wave PAW DFT code relaxed each charge at fixed volume and spin, first in r²SCAN (500 eV) from distorted starts and from the neighbouring charges' structures, and then in HSE06 (450 eV) from the best of those, at the k-point (¼, ¼, ¼), with Γ too for the band edges. Spin–orbit coupling and zero-point motion are left out. Charged cells have Kumagai and Oba's correction, and vertical levels that of Gake et al., both in our own code, with the film's dielectric constants from perturbation theory in r²SCAN, at Γ in one to three of its cells.", "known_error": "In our tests, mostly on vacancies, H and main-group guests in oxides and nitrides, a site's thermodynamic level in HSE06 moved by 0.05 eV in VASP at the same structures (root mean square), by 0.2 in a cell four times as large, and by 0.2 with 60% more starts, which moved a mean of six sites by 0.1. Most hardly moved, and a few by 1 eV or more. Those starts moved HSE06's vertical levels by 0.4 eV, and formation energies in both HSE06 and r²SCAN by 0.2, apart from two sites in Si₃N₄. Where we compared them, HSE06's gaps of such cells lay from about 1.5 eV under measured ones (SiO₂ and AlN) to about 1 over (Nb₂O₅), so whether a level near an edge is in a real film's gap isn't settled.", "check_against_measurements": "In HSE06, eleven vertical levels in amorphous oxides were 0.9 eV from measured absorption, photoemission and detrapping energies (root mean square), which misses our bar of 0.6, though an absorption also has the attraction that these leave out. The error in a change was 1.2 eV, against 2.1 for predicting none. HSE06's thermodynamic levels in two silicate glasses failed against redox potentials in melts: under 80% of pairs were in order, and changes were worse than predicting none. A melt compensates each charge and these cells don't, and the errors follow the defect's charge, by about 1 eV for each unit.", "definitions": "A level is the Fermi level at which two relaxed charges are equal in energy, whatever barrier lies between them. A vertical level keeps the atoms of its first charge, and has no attraction between electron and hole. Each method's edges are its own highest filled and lowest empty levels of the same cell with nothing added. They can be tail states, and they and the film's own traps can lie on the miscoordinated atoms that a fast quench leaves. U is the level at which a charge gains an electron less that at which it loses one. It is given only at sites where every carrier is on or beside the defect, and the spin on the Al changes in both steps with no bond between anions made or broken, so its mean needn't be the difference of the mean levels. A carrier counts as spread if under about half of it lies in a sphere of 15 atoms' volume. So small a cell can't hold a shallow, hydrogen-like state. A state with no unpaired electron is spin-restricted. Each method has its own state of each charge, which is the lowest that it found, except that one with a spread carrier has to be 0.7 eV lower to count, and one with a carrier trapped elsewhere 0.5 eV. Charges that weren't tried can be lower, as the film itself can trap further carriers. A bond is any contact within 0.45 Å of the covalent radii's sum that no third atom bridges at over 80°. Formation energies have the Fermi level at the method's own valence edge, and exchange atoms with fcc Al and grey Sn. They leave out what the glass itself gained, where undoing the defect shows a gain. If the Al held all the change, its formal valence would be the charge plus 4. An atom's spin or share is that in its Voronoi cell.", "charges_tried": ["0", "−1"], "site": "1 of 6", "place_angstrom": [8.64, 10.34, 6.86], "bonds_of_the_Sn_that_was_there_in_r2scan": "O at 2.02, O at 2.07, O at 2.08, O at 2.08, O at 2.12, O at 2.17 Å", "the_host_cells_atoms_by_number_of_bonds_in_r2scan": {"O": {"2": 5, "3": 62, "4": 3}, "Sn": {"5": 4, "6": 29, "7": 2}}, "structure_before_relaxing_made_from_the_r2scan_host": {"lattice_angstrom": [[10.602, -0.053, 0.239], [-0.054, 11.12, -0.264], [0.242, -0.263, 10.924]], "positions_angstrom": {"O1": [1.65, 2.74, 5.68], "O2": [2.66, 5.49, 4.96], "O3": [7.41, 0.37, 5.89], "O4": [7.92, 1.94, 10.71], "O5": [7.89, 7.02, 9.37], "O6": [4.14, 10.23, 9.63], "O7": [2.91, 3.25, 3.35], "O8": [1.44, 6.96, 2.18], "O9": [3.65, 5.37, 1.95], "O10": [7.03, 9.07, 6.51], "O11": [3.47, 8.07, 3.47], "O12": [10.65, 2.33, 10.8], "O13": [3.92, 4.09, 7.29], "O14": [6.04, 5.16, 8.95], "O15": [4.78, 7.56, 8.81], "O16": [5.11, 10.48, 3.61], "O17": [9.92, 7.52, 5.98], "O18": [1.2, 3.6, 8.35], "O19": [5.1, 0.08, 7.73], "O20": [2.6, 2.43, 0.7], "O21": [1.76, 8.04, 5.67], "O22": [6.8, 9.24, 9.36], "O23": [4.66, 9.25, 1.39], "O24": [6.0, 4.23, 0.2], "O25": [6.29, 0.24, 0.86], "O26": [1.23, 9.69, 3.37], "O27": [10.28, 8.67, 0.26], "O28": [3.11, 0.75, 3.04], "O29": [4.24, 9.07, 6.22], "O30": [2.21, -0.26, 6.39], "O31": [0.73, 4.78, 10.64], "O32": [10.18, 0.69, 7.74], "O33": [8.98, 3.09, 8.54], "O34": [6.59, 1.6, 3.68], "O35": [6.72, 6.08, 1.84], "O36": [3.02, 1.63, 8.25], "O37": [5.17, 6.5, 6.67], "O38": [0.28, 1.32, 3.95], "O39": [4.67, 1.36, 5.63], "O40": [7.97, 6.03, 4.22], "O41": [9.54, 6.23, 1.57], "O42": [0.48, 0.4, 1.63], "O43": [7.64, 8.59, 0.93], "O44": [5.81, 3.66, 4.88], "O45": [5.17, 2.55, 1.91], "O46": [4.93, 7.05, 0.31], "O47": [6.6, 2.84, 7.31], "O48": [5.47, 1.95, 9.53], "O49": [8.61, 4.67, 10.46], "O50": [2.73, 6.84, 10.25], "O51": [7.82, 0.35, 8.64], "O52": [9.52, 8.58, 3.3], "O53": [3.47, 4.07, 9.98], "O54": [8.45, 3.22, 2.33], "O55": [2.49, 6.27, 7.48], "O56": [9.6, 10.63, 10.35], "O57": [7.67, 5.95, 6.82], "O58": [8.22, 11.07, 2.39], "O59": [10.66, 5.15, 7.08], "O60": [10.64, 6.65, 9.26], "O61": [1.75, 9.07, 8.59], "O62": [0.66, 3.79, 2.19], "O63": [6.53, 8.31, 3.24], "O64": [2.26, 9.52, 0.71], "O65": [1.62, 0.42, 9.66], "O66": [8.85, 3.56, 5.44], "O67": [9.93, 10.46, 5.32], "O68": [9.52, 8.97, 8.14], "O69": [0.2, 5.81, 4.02], "O70": [4.99, 6.31, 4.19], "Sn71": [1.95, 5.13, 3.09], "Sn72": [6.92, 5.88, 10.75], "Sn73": [9.34, 5.52, 5.63], "Sn74": [7.15, 1.9, 1.73], "Sn75": [3.64, 7.3, 5.5], "Sn76": [6.51, 9.97, 2.09], "Sn77": [0.96, 10.14, 10.61], "Sn78": [3.13, 9.88, 2.65], "Sn79": [7.07, 3.28, 9.33], "Sn80": [10.19, 4.69, 9.04], "Sn81": [4.15, 3.81, 0.77], "Sn82": [4.93, 7.07, 2.36], "Sn83": [4.71, 2.22, 7.49], "Sn84": [6.59, 7.56, 7.84], "Sn85": [0.79, 0.98, 5.91], "Sn86": [2.92, 10.64, 7.94], "Sn87": [4.02, 8.39, 10.51], "Sn88": [3.98, 5.65, 8.75], "Sn89": [5.54, 10.44, 5.61], "Sn90": [6.33, 5.49, 5.34], "Sn91": [4.56, 2.13, 3.8], "Sn92": [0.55, 7.86, 4.03], "Sn93": [9.67, 4.19, 1.18], "Sn94": [8.71, 8.8, 10.06], "Sn95": [9.99, 10.62, 3.24], "Sn96": [6.08, -0.03, 9.67], "Sn97": [1.54, 1.96, 2.46], "Sn98": [2.0, 2.49, 9.81], "Sn99": [9.46, 1.25, 9.55], "Sn100": [8.16, 7.27, 2.6], "Sn101": [7.34, 2.36, 5.42], "Sn102": [0.69, 6.99, 0.25], "Sn103": [2.0, 4.42, 6.6], "Sn104": [0.64, 7.77, 7.4], "Al105": [8.64, 10.34, 6.86]}}, "gap_in_hse06_ev": 2.41, "gap_in_r2scan_ev": 1.31, "levels": [{"charges": "0/−1", "above_valence_edge_in_hse06_ev": 1.24, "below_conduction_edge_in_hse06_ev": 1.17, "above_valence_edge_in_r2scan_ev": 0.37, "notes_on_hse06": ["Here the spin changes on the atoms beside the Al, and hardly on the Al itself."]}], "vertical_levels": [{"from_charge": "0", "to_charge": "−1", "above_valence_edge_in_hse06_ev": 2.84, "below_conduction_edge_in_hse06_ev": -0.42, "notes_on_hse06": ["Here it lies within the conduction band."]}], "gained_by_the_glass_itself_in_hse06_ev": 0.04, "states_in_hse06": [{"charge": "0", "unpaired_electrons": 1, "carriers": "on or beside the defect", "lowest_of_the_charges_tried_at_fermi_levels": "below 1.24 eV", "formation_energy_in_r2scan_ev": -1.33, "bonds_of_the_added_Al": "O at 1.86, O at 1.89, O at 1.91, O at 1.95, O at 1.97, O at 2.08 Å", "atoms_with_most_spin": [{"atom": "O68", "spin": 0.88, "from_the_added_atom_angstrom": 2.1, "bonds": "Al at 2.08, Sn at 2.14 Å"}], "other_minima": [{"uncorrected_energy_over_this_in_hse06_ev": 0.24, "unpaired_electrons": 1, "carriers": "some trapped elsewhere in the film"}, {"uncorrected_energy_over_this_in_hse06_ev": 0.52, "unpaired_electrons": 1}], "unpaired_electrons_tried_in_either_method": [1], "starts": {"HSE06": 3, "r²SCAN": 11}, "largest_force_ev_per_angstrom": 0.046, "relaxed_positions_of_atoms_that_moved_over_0.15_angstrom": {"O1": [1.75, 2.53, 5.81], "O3": [7.5, 0.49, 5.9], "O10": [7.3, 9.35, 6.57], "O13": [3.82, 3.93, 7.27], "O17": [10.2, 7.62, 6.19], "O20": [2.51, 2.57, 0.74], "O21": [2.05, 8.0, 5.7], "O26": [1.33, 9.74, 3.51], "O29": [4.89, 8.67, 6.2], "O30": [2.26, -0.35, 6.56], "O35": [6.83, 6.14, 1.76], "O37": [5.08, 6.16, 6.68], "O40": [8.05, 6.22, 4.21], "O44": [5.61, 3.63, 4.85], "O45": [5.02, 2.6, 1.91], "O52": [9.66, 8.56, 3.35], "O55": [2.4, 6.09, 7.57], "O57": [7.61, 6.36, 6.74], "O58": [8.23, 11.0, 2.56], "O59": [10.55, 4.93, 6.99], "O65": [1.62, 0.39, 9.83], "O66": [8.16, 4.04, 5.5], "O68": [9.5, 9.22, 8.11], "O70": [5.18, 6.25, 4.14], "Sn73": [9.34, 5.81, 5.7], "Sn74": [6.97, 2.1, 1.65], "Sn75": [3.83, 7.16, 5.37], "Sn77": [0.91, 10.13, 10.76], "Sn84": [6.47, 7.83, 7.66], "Sn85": [0.81, 0.82, 5.98], "Sn86": [2.87, 10.69, 8.14], "Sn88": [4.13, 5.54, 8.54], "Sn89": [5.72, 10.42, 5.62], "Sn90": [6.48, 5.37, 5.33], "Sn92": [0.71, 7.91, 4.1], "Sn95": [9.95, 10.62, 3.41], "Sn101": [7.15, 2.36, 5.4], "Sn104": [1.0, 7.64, 7.47], "Al105": [8.62, 10.63, 6.85]}}, {"charge": "−1", "unpaired_electrons": 0, "lowest_of_the_charges_tried_at_fermi_levels": "above 1.24 eV", "formation_energy_in_r2scan_ev": -0.95, "correction_included_in_hse06_ev": 0.27, "bonds_of_the_added_Al": "O at 1.90, O at 1.91, O at 1.94, O at 1.98, O at 2.04, O at 2.07 Å", "unpaired_electrons_tried_in_either_method": [0], "starts": {"HSE06": 1, "r²SCAN": 8}, "largest_force_ev_per_angstrom": 0.043, "relaxed_positions_of_atoms_that_moved_over_0.15_angstrom": {"O1": [1.76, 2.58, 5.82], "O10": [7.17, 9.23, 6.59], "O29": [4.52, 8.85, 6.2], "O30": [2.22, -0.33, 6.54], "O37": [5.21, 6.31, 6.73], "O40": [8.01, 6.21, 4.21], "O44": [5.6, 3.62, 4.87], "O57": [7.7, 6.17, 6.8], "O58": [8.22, 11.0, 2.58], "O59": [10.58, 4.89, 6.93], "O60": [10.62, 6.64, 9.03], "O65": [1.64, 0.42, 9.81], "O66": [8.18, 3.96, 5.39], "O67": [9.86, 10.46, 5.47], "O68": [9.47, 9.13, 8.09], "Sn73": [9.35, 5.69, 5.62], "Sn74": [6.98, 2.09, 1.65], "Sn86": [2.88, 10.68, 8.1], "Sn88": [4.09, 5.59, 8.6], "Sn90": [6.47, 5.36, 5.34], "Sn95": [9.96, 10.61, 3.42], "Sn101": [7.14, 2.3, 5.41], "Sn104": [0.55, 8.01, 7.38]}}]}